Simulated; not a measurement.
{"material": "amorphous Ta₀.₇La₀.₃O₂.₂ on Si", "family": "amorphous insulators on silicon, germanium and other cubic channels", "design": {"channel": "Si", "host": "Ta", "guest": "La", "share": 0.3, "nitrogen": 0}, "what": "one periodic stack of amorphous Ta₀.₇La₀.₃O₂.₂ and Si(001), with two interfaces", "formula": "La10Ta24O91Si88", "method": "A stack is periodic, with two abrupt interfaces on Si(001), and has no native oxide, interlayer, hydrogen or fixed charge. The insulator has just enough extra anions to take the electrons of the faces' cut bonds. The insulator was melted and quenched between the faces by the learned potential PET-MAD, with every mass set to 25 u, under restraints that keep the channel whole, its back bonds free of anions, the anions apart and the film unpolarised. Then r²SCAN relaxed it for up to about eight steps at one k-point, with the channel's inner planes held, and lined up the two sides by the potentials at their atoms. The insulator's edges are medians over 6 cells of the glass alone, which PET-MAD quenched and r²SCAN relaxed. They are from PBE0 with 1/ε∞ of exact exchange, in one snapshot of PET-MAD's zero-point and 300 K vibrations. The channel's edges are HSE06's at r²SCAN's lattice, with the valence edge raised as spin–orbit coupling raises r²SCAN's. The code is our DFT code, but for the channel's lattice and spin–orbit shift and the glass's ε∞, which are VASP's.", "check_against_measurements": {"summary": "This method failed its check, against internal photoemission from one group on 12 channels and photoemission from seven groups on silicon. Between channels, a change in the insulator's conduction edge over the channel's valence edge was 0.68 eV off (root mean square), where 0.5 was allowed and predicting no change gives 0.70. A change of insulator was 0.69 eV off for electrons, against 0.64, and 0.87 for holes, against 0.92. Without silica, both were about twice as far off as predicting no change. Against internal photoemission, the conduction edges of insulators other than silica lay 0.5 eV too low on silicon, on average, and 0.5 eV too high on germanium. Barriers for holes were 0.7 eV too high on average, and Al₂O₃'s and HfO₂'s on silicon 0.9 to 2.3 eV too high. Nine of the alloy channels weren't compared, SiGe among them. The channel's gap, which the barrier for electrons subtracts, is unchecked, as are the density, the permittivity and the bonds.", "properties": {}}, "caveats": ["The potential feels no long-range field, and it sets where the ions near the interface end up, and so the interface's dipole. Melting eight pairs again in r²SCAN moved their mean barriers by up to 0.7 eV, and the standard errors leave that out.", "A stack has a gap if r²SCAN gives it over 0.3 eV at its one k-point. The others are averaged in, and the mean is unsound if they are the majority.", "By our own rule, a cell is partly crystallised if its cations' strongest Bragg peak is over half a perfect crystal's. Glassy ones have 0.15 to 0.4 of it, and some lie between.", "The hybrid's gaps of these glasses can miss those of real films by about 2 eV either way. Silica's is 9.9 eV against a measured 8.9 (Afanas'ev and Stesmans, 2000)."], "against_photoemission": "This very pair wasn't compared. In the check's Ta₂O₅ on Si, the barrier for holes is 0.53 eV above one group's measured value. This design may miss by another amount.", "this_stack": {"electron_barrier_ev": 1.352, "hole_barrier_ev": 3.255, "r2scan_gap_at_one_k_point_ev": 1.135}, "mean_of_all_stacks": {"electron_barrier_ev": 1.261, "hole_barrier_ev": 3.346, "percent_with_a_gap": 100.0}, "partly_crystallised": false, "strongest_bragg_peak_of_the_cations": 0.223, "mean_atom_of_the_channel_faces": {"bonds_to_insulator_anions": 2.0, "bonds_to_insulator_cations": 0.0, "bonds_along_the_face": 0.0, "share_with_under_four_bonds": 0.0}, "largest_force_left_ev_angstrom": 0.107, "quench_ps": 13.8, "structure_from_learned_potential": {"lattice_angstrom": [[10.88, 0.0, 0.0], [0.0, 10.88, 0.0], [0.0, 0.0, 32.28]], "sites_fractional": [["Si", 0.9847, 0.9797, 0.4175], ["Si", 0.2868, 0.2883, 0.4272], ["Si", 0.0229, 0.5216, 0.4206], ["Si", 0.2183, 0.7331, 0.4151], ["Si", 0.5247, 0.0251, 0.4261], ["Si", 0.7323, 0.2392, 0.4271], ["Si", 0.4869, 0.4924, 0.4134], ["Si", 0.6718, 0.7101, 0.4296], ["Si", 0.1317, 0.376, 0.3812], ["Si", 0.3766, 0.1297, 0.3846], ["Si", 0.1177, 0.875, 0.374], ["Si", 0.3645, 0.625, 0.3754], ["Si", 0.627, 0.3692, 0.3786], ["Si", 0.8673, 0.1251, 0.3817], ["Si", 0.616, 0.8728, 0.3824], ["Si", 0.8564, 0.6254, 0.3874], ["Si", 0.9993, 0.2487, 0.3397], ["Si", 0.2532, 0.0044, 0.3385], ["Si", 0.9871, 0.743, 0.3381], ["Si", 0.2457, 0.4961, 0.335], ["Si", 0.4985, 0.2463, 0.3376], ["Si", 0.7471, 0.9959, 0.3387], ["Si", 0.4965, 0.752, 0.337], ["Si", 0.7506, 0.4999, 0.3386], ["Si", 0.125, 0.125, 0.2949], ["Si", 0.375, 0.375, 0.2949], ["Si", 0.125, 0.625, 0.2949], ["Si", 0.375, 0.875, 0.2949], ["Si", 0.625, 0.125, 0.2949], ["Si", 0.875, 0.375, 0.2949], ["Si", 0.625, 0.625, 0.2949], ["Si", 0.875, 0.875, 0.2949], ["Si", 0.0, 0.0, 0.2528], ["Si", 0.25, 0.25, 0.2528], ["Si", 0.0, 0.5, 0.2528], ["Si", 0.25, 0.75, 0.2528], ["Si", 0.5, 0.0, 0.2528], ["Si", 0.75, 0.25, 0.2528], ["Si", 0.5, 0.5, 0.2528], ["Si", 0.75, 0.75, 0.2528], ["Si", 0.125, 0.375, 0.2106], ["Si", 0.375, 0.125, 0.2106], ["Si", 0.125, 0.875, 0.2106], ["Si", 0.375, 0.625, 0.2106], ["Si", 0.625, 0.375, 0.2106], ["Si", 0.875, 0.125, 0.2106], ["Si", 0.625, 0.875, 0.2106], ["Si", 0.875, 0.625, 0.2106], ["Si", 0.0, 0.25, 0.1685], ["Si", 0.25, 0.0, 0.1685], ["Si", 0.0, 0.75, 0.1685], ["Si", 0.25, 0.5, 0.1685], ["Si", 0.5, 0.25, 0.1685], ["Si", 0.75, 0.0, 0.1685], ["Si", 0.5, 0.75, 0.1685], ["Si", 0.75, 0.5, 0.1685], ["Si", 0.125, 0.125, 0.1264], ["Si", 0.375, 0.375, 0.1264], ["Si", 0.125, 0.625, 0.1264], ["Si", 0.375, 0.875, 0.1264], ["Si", 0.625, 0.125, 0.1264], ["Si", 0.875, 0.375, 0.1264], ["Si", 0.625, 0.625, 0.1264], ["Si", 0.875, 0.875, 0.1264], ["Si", 0.9939, 0.0037, 0.0852], ["Si", 0.2472, 0.2551, 0.0834], ["Si", 0.9936, 0.5013, 0.084], ["Si", 0.2548, 0.7486, 0.0866], ["Si", 0.493, 0.004, 0.0843], ["Si", 0.7548, 0.2499, 0.0847], ["Si", 0.4997, 0.4989, 0.0847], ["Si", 0.7459, 0.7558, 0.0836], ["Si", 0.1133, 0.3739, 0.041], ["Si", 0.3792, 0.1372, 0.041], ["Si", 0.1274, 0.8768, 0.0493], ["Si", 0.3737, 0.6245, 0.0432], ["Si", 0.6343, 0.3795, 0.0446], ["Si", 0.8729, 0.1261, 0.0399], ["Si", 0.6095, 0.8757, 0.0419], ["Si", 0.8737, 0.632, 0.042], ["Si", 0.0219, 0.2234, 0.9956], ["Si", 0.229, 0.0186, 0.0086], ["Si", 0.029, 0.7382, 0.0059], ["Si", 0.222, 0.5232, 0.0052], ["Si", 0.5326, 0.2437, 0.001], ["Si", 0.7161, 0.0211, 0.0038], ["Si", 0.5111, 0.7262, 0.9977], ["Si", 0.7309, 0.525, 0.0011], ["O", 0.7503, 0.1269, 0.5844], ["O", 0.8087, 0.3538, 0.5595], ["O", 0.2004, 0.575, 0.8054], ["O", 0.8024, 0.8995, 0.8203], ["O", 0.0463, 0.4741, 0.5521], ["Ta", 0.9249, 0.425, 0.5178], ["O", 0.7784, 0.2941, 0.4713], ["O", 0.8194, 0.7715, 0.8981], ["O", 0.2191, 0.9298, 0.605], ["O", 0.2941, 0.5779, 0.5093], ["Ta", 0.1321, 0.574, 0.8731], ["Ta", 0.36, 0.0416, 0.5838], ["O", 0.2502, 0.2913, 0.6789], ["O", 0.0145, 0.2673, 0.7076], ["Ta", 0.0404, 0.6203, 0.779], ["O", 0.5309, 0.5522, 0.9044], ["Ta", 0.3837, 0.5877, 0.6893], ["La", 0.6524, 0.2058, 0.5263], ["Ta", 0.8872, 0.8956, 0.9251], ["O", 0.4211, 0.8113, 0.5377], ["O", 0.4223, 0.0042, 0.6376], ["O", 0.6201, 0.6245, 0.992], ["O", 0.8287, 0.3294, 0.8763], ["O", 0.2702, 0.941, 0.9669], ["O", 0.2669, 0.6734, 0.6628], ["O", 0.0292, 0.2552, 0.5197], ["O", 0.6876, 0.3877, 0.7975], ["Ta", 0.6584, 0.8151, 0.8201], ["O", 0.2799, 0.4539, 0.9652], ["Ta", 0.2856, 0.743, 0.512], ["O", 0.3083, 0.4801, 0.731], ["O", 0.4582, 0.4553, 0.6605], ["O", 0.7579, 0.5827, 0.7218], ["O", 0.8181, 0.4305, 0.6401], ["O", 0.2642, 0.0947, 0.8932], ["Ta", 0.5093, 0.4382, 0.5977], ["O", 0.2374, 0.2401, 0.4728], ["O", 0.9884, 0.8207, 0.9661], ["O", 0.142, 0.7909, 0.5382], ["O", 0.5783, 0.815, 0.8752], ["O", 0.9378, 0.7983, 0.581], ["O", 0.2973, 0.5837, 0.897], ["Ta", 0.7162, 0.5588, 0.7766], ["O", 0.5342, 0.5244, 0.7638], ["O", 0.9917, 0.4506, 0.4633], ["La", 0.7547, 0.9466, 0.6215], ["La", 0.8184, 0.5955, 0.5971], ["O", 0.6194, 0.1401, 0.4397], ["O", 0.0544, 0.9226, 0.8948], ["O", 0.7146, 0.0004, 0.5071], ["O", 0.5274, 0.2808, 0.7313], ["O", 0.5218, 0.7002, 0.6828], ["Ta", 0.1628, 0.3526, 0.7229], ["O", 0.9094, 0.8803, 0.4439], ["O", 0.6921, 0.6412, 0.8316], ["O", 0.3464, 0.4913, 0.5917], ["O", 0.0479, 0.7017, 0.8386], ["Ta", 0.5261, 0.3386, 0.7829], ["O", 0.6126, 0.5664, 0.5906], ["O", 0.9866, 0.2482, 0.6193], ["O", 0.6108, 0.2974, 0.622], ["O", 0.2494, 0.9993, 0.8058], ["Ta", 0.4083, 0.4372, 0.9252], ["O", 0.4585, 0.7505, 0.9509], ["O", 0.9763, 0.0008, 0.6205], ["O", 0.4598, 0.1795, 0.8054], ["Ta", 0.6799, 0.7446, 0.6987], ["O", 0.624, 0.1304, 0.9868], ["La", 0.8065, 0.5421, 0.8928], ["Ta", 0.5878, 0.8937, 0.518], ["O", 0.3852, 0.4117, 0.8085], ["O", 0.2385, 0.0628, 0.5362], ["O", 0.345, 0.2024, 0.5971], ["O", 0.03, 0.1533, 0.8489], ["O", 0.4971, 0.3287, 0.9609], ["O", 0.5243, 0.919, 0.8003], ["O", 0.8868, 0.5545, 0.7953], ["Ta", 0.9953, 0.1463, 0.6656], ["O", 0.3691, 0.3289, 0.887], ["O", 0.8458, 0.5794, 0.5202], ["O", 0.7687, 0.9397, 0.9656], ["O", 0.0051, 0.0001, 0.5293], ["O", 0.0737, 0.0619, 0.4486], ["O", 0.2049, 0.2592, 0.767], ["Ta", 0.4018, 0.0279, 0.7829], ["O", 0.6803, 0.9109, 0.6944], ["O", 0.3928, 0.3955, 0.439], ["O", 0.8487, 0.0593, 0.9009], ["O", 0.1164, 0.6352, 0.4339], ["La", 0.2594, 0.3911, 0.542], ["O", 0.1027, 0.4121, 0.8618], ["Ta", 0.9305, 0.2076, 0.8919], ["O", 0.3859, 0.0303, 0.7267], ["La", 0.0229, 0.9164, 0.8171], ["O", 0.8195, 0.1454, 0.6644], ["O", 0.0716, 0.509, 0.7363], ["O", 0.1303, 0.6354, 0.9914], ["La", 0.2695, 0.8961, 0.6786], ["O", 0.5761, 0.5935, 0.4378], ["O", 0.2767, 0.7986, 0.4567], ["Ta", 0.3679, 0.5855, 0.785], ["Ta", 0.4502, 0.7109, 0.8913], ["O", 0.4886, 0.9587, 0.469], ["O", 0.6859, 0.8203, 0.5603], ["O", 0.112, 0.0306, 0.6865], ["La", 0.2308, 0.2487, 0.8376], ["O", 0.4948, 0.3524, 0.5464], ["O", 0.5102, 0.0306, 0.5533], ["O", 0.3118, 0.8284, 0.8842], ["O", 0.9881, 0.2508, 0.9468], ["La", 0.87, 0.8014, 0.5063], ["Ta", 0.0595, 0.9175, 0.5777], ["Ta", 0.7985, 0.2767, 0.6169], ["O", 0.7756, 0.7335, 0.6512], ["La", 0.4434, 0.2144, 0.6689], ["O", 0.1257, 0.1145, 0.9903], ["Ta", 0.2216, 0.9473, 0.9111], ["Ta", 0.1155, 0.1248, 0.5004], ["O", 0.6698, 0.7709, 0.4764], ["O", 0.4313, 0.6718, 0.8308], ["O", 0.031, 0.7789, 0.7603], ["O", 0.3596, 0.7045, 0.7433], ["O", 0.6652, 0.7435, 0.7641], ["O", 0.7825, 0.4766, 0.9581], ["O", 0.015, 0.588, 0.9121]]}, "structure_after_r2scan": {"lattice_angstrom": [[10.88, 0.0, 0.0], [0.0, 10.88, 0.0], [0.0, 0.0, 32.28]], "sites_fractional": [["Si", 0.9904, 0.9794, 0.4141], ["Si", 0.292, 0.2872, 0.4255], ["Si", 0.0257, 0.522, 0.4169], ["Si", 0.2219, 0.7308, 0.4128], ["Si", 0.5311, 0.0251, 0.4246], ["Si", 0.7354, 0.241, 0.4251], ["Si", 0.4906, 0.4927, 0.4115], ["Si", 0.679, 0.7089, 0.4267], ["Si", 0.1355, 0.3747, 0.3801], ["Si", 0.3796, 0.1277, 0.3842], ["Si", 0.1226, 0.8737, 0.372], ["Si", 0.3672, 0.6239, 0.3739], ["Si", 0.6299, 0.3696, 0.3774], ["Si", 0.8701, 0.1263, 0.381], ["Si", 0.6201, 0.8728, 0.3813], ["Si", 0.8585, 0.6254, 0.3859], ["Si", 0.0009, 0.2493, 0.3389], ["Si", 0.2556, 0.0055, 0.3374], ["Si", 0.9883, 0.7429, 0.3373], ["Si", 0.2473, 0.4959, 0.334], ["Si", 0.4995, 0.2464, 0.3372], ["Si", 0.7493, 0.997, 0.338], ["Si", 0.4981, 0.7532, 0.3363], ["Si", 0.7516, 0.5005, 0.3375], ["Si", 0.125, 0.125, 0.2949], ["Si", 0.375, 0.375, 0.2949], ["Si", 0.125, 0.625, 0.2949], ["Si", 0.375, 0.875, 0.2949], ["Si", 0.625, 0.125, 0.2949], ["Si", 0.875, 0.375, 0.2949], ["Si", 0.625, 0.625, 0.2949], ["Si", 0.875, 0.875, 0.2949], ["Si", 0.0, 0.0, 0.2528], ["Si", 0.25, 0.25, 0.2528], ["Si", 0.0, 0.5, 0.2528], ["Si", 0.25, 0.75, 0.2528], ["Si", 0.5, 0.0, 0.2528], ["Si", 0.75, 0.25, 0.2528], ["Si", 0.5, 0.5, 0.2528], ["Si", 0.75, 0.75, 0.2528], ["Si", 0.125, 0.375, 0.2106], ["Si", 0.375, 0.125, 0.2106], ["Si", 0.125, 0.875, 0.2106], ["Si", 0.375, 0.625, 0.2106], ["Si", 0.625, 0.375, 0.2106], ["Si", 0.875, 0.125, 0.2106], ["Si", 0.625, 0.875, 0.2106], ["Si", 0.875, 0.625, 0.2106], ["Si", 0.0, 0.25, 0.1685], ["Si", 0.25, 0.0, 0.1685], ["Si", 0.0, 0.75, 0.1685], ["Si", 0.25, 0.5, 0.1685], ["Si", 0.5, 0.25, 0.1685], ["Si", 0.75, 0.0, 0.1685], ["Si", 0.5, 0.75, 0.1685], ["Si", 0.75, 0.5, 0.1685], ["Si", 0.125, 0.125, 0.1264], ["Si", 0.375, 0.375, 0.1264], ["Si", 0.125, 0.625, 0.1264], ["Si", 0.375, 0.875, 0.1264], ["Si", 0.625, 0.125, 0.1264], ["Si", 0.875, 0.375, 0.1264], ["Si", 0.625, 0.625, 0.1264], ["Si", 0.875, 0.875, 0.1264], ["Si", 0.9963, 0.0018, 0.0848], ["Si", 0.2493, 0.2533, 0.0831], ["Si", 0.9969, 0.4986, 0.0836], ["Si", 0.257, 0.7467, 0.0861], ["Si", 0.4959, 0.0019, 0.0839], ["Si", 0.7562, 0.2487, 0.0842], ["Si", 0.5011, 0.498, 0.0842], ["Si", 0.7483, 0.7541, 0.0835], ["Si", 0.1177, 0.3717, 0.0397], ["Si", 0.3822, 0.136, 0.0405], ["Si", 0.1309, 0.8754, 0.0487], ["Si", 0.377, 0.6235, 0.0416], ["Si", 0.636, 0.3783, 0.0438], ["Si", 0.8759, 0.1244, 0.039], ["Si", 0.6147, 0.8748, 0.0409], ["Si", 0.8772, 0.6307, 0.0419], ["Si", 0.027, 0.219, 0.995], ["Si", 0.2341, 0.0165, 0.0078], ["Si", 0.0335, 0.7358, 0.0057], ["Si", 0.2258, 0.5215, 0.0033], ["Si", 0.5363, 0.2411, 0.0003], ["Si", 0.7205, 0.0203, 0.0021], ["Si", 0.5184, 0.7247, 0.9971], ["Si", 0.7357, 0.523, 0.0009], ["O", 0.7595, 0.1205, 0.5838], ["O", 0.8168, 0.3467, 0.5562], ["O", 0.2237, 0.5872, 0.8002], ["O", 0.8189, 0.8983, 0.8185], ["O", 0.0522, 0.46, 0.5465], ["Ta", 0.9269, 0.4175, 0.5121], ["O", 0.7825, 0.2974, 0.4693], ["O", 0.8337, 0.7696, 0.8966], ["O", 0.2452, 0.9209, 0.6039], ["O", 0.2978, 0.5601, 0.502], ["Ta", 0.1477, 0.5806, 0.8699], ["Ta", 0.3707, 0.0439, 0.5835], ["O", 0.2609, 0.2996, 0.6736], ["O", 0.0309, 0.281, 0.7024], ["Ta", 0.0632, 0.6304, 0.7755], ["O", 0.5417, 0.5531, 0.9039], ["Ta", 0.4107, 0.5926, 0.6856], ["La", 0.6604, 0.1983, 0.5245], ["Ta", 0.8965, 0.8954, 0.9243], ["O", 0.4498, 0.7811, 0.5295], ["O", 0.4366, 0.0167, 0.6372], ["O", 0.6266, 0.623, 0.9894], ["O", 0.8424, 0.3275, 0.8743], ["O", 0.2814, 0.9413, 0.9662], ["O", 0.2959, 0.6799, 0.6588], ["O", 0.0236, 0.2434, 0.5121], ["O", 0.7125, 0.3869, 0.793], ["Ta", 0.6757, 0.8125, 0.8187], ["O", 0.2824, 0.4566, 0.9618], ["Ta", 0.3039, 0.7247, 0.5077], ["O", 0.3312, 0.4849, 0.7261], ["O", 0.4761, 0.4599, 0.6546], ["O", 0.7917, 0.5876, 0.7203], ["O", 0.8192, 0.4271, 0.6367], ["O", 0.277, 0.0952, 0.8903], ["Ta", 0.525, 0.4375, 0.5911], ["O", 0.2489, 0.2348, 0.472], ["O", 0.9921, 0.8172, 0.9656], ["O", 0.1692, 0.7828, 0.5369], ["O", 0.5953, 0.8123, 0.8737], ["O", 0.9622, 0.804, 0.5789], ["O", 0.3113, 0.5896, 0.8947], ["Ta", 0.7429, 0.5587, 0.7748], ["O", 0.5595, 0.5257, 0.7605], ["O", 0.9941, 0.4445, 0.4582], ["La", 0.7981, 0.9396, 0.6187], ["La", 0.8357, 0.5903, 0.5928], ["O", 0.6231, 0.1424, 0.4381], ["O", 0.0677, 0.9238, 0.8952], ["O", 0.7236, 0.9994, 0.5032], ["O", 0.5507, 0.2862, 0.7273], ["O", 0.5518, 0.7021, 0.6798], ["Ta", 0.1798, 0.3649, 0.7188], ["O", 0.9168, 0.8783, 0.4405], ["O", 0.7135, 0.6379, 0.8295], ["O", 0.3623, 0.4939, 0.5859], ["O", 0.0705, 0.7101, 0.8357], ["Ta", 0.5489, 0.3412, 0.7792], ["O", 0.6306, 0.5626, 0.5823], ["O", 0.0017, 0.2616, 0.6132], ["O", 0.6199, 0.2943, 0.6162], ["O", 0.266, 0.0054, 0.8028], ["Ta", 0.4171, 0.4386, 0.9244], ["O", 0.4692, 0.7536, 0.9496], ["O", 0.0124, 0.0175, 0.6122], ["O", 0.4766, 0.1823, 0.8013], ["Ta", 0.7105, 0.7423, 0.6966], ["O", 0.6278, 0.1292, 0.9847], ["La", 0.8163, 0.5401, 0.8933], ["Ta", 0.6009, 0.8864, 0.5154], ["O", 0.405, 0.4147, 0.8032], ["O", 0.23, 0.058, 0.5403], ["O", 0.3554, 0.2081, 0.5934], ["O", 0.0474, 0.1557, 0.8479], ["O", 0.5, 0.3253, 0.9598], ["O", 0.5447, 0.9182, 0.7984], ["O", 0.9134, 0.5586, 0.7934], ["Ta", 0.0242, 0.1598, 0.6599], ["O", 0.3811, 0.3357, 0.8842], ["O", 0.8562, 0.5753, 0.5161], ["O", 0.7736, 0.9427, 0.9626], ["O", 0.0173, 0.9852, 0.5215], ["O", 0.0848, 0.0611, 0.4439], ["O", 0.2181, 0.2717, 0.7631], ["Ta", 0.4218, 0.0279, 0.7813], ["O", 0.7248, 0.9079, 0.6913], ["O", 0.3976, 0.394, 0.4365], ["O", 0.8592, 0.0563, 0.8966], ["O", 0.1173, 0.6357, 0.4315], ["La", 0.2645, 0.3845, 0.5407], ["O", 0.1247, 0.4222, 0.8536], ["Ta", 0.9419, 0.2048, 0.8905], ["O", 0.4083, 0.0307, 0.7251], ["La", 0.0383, 0.9254, 0.8165], ["O", 0.8513, 0.1455, 0.6604], ["O", 0.0932, 0.5242, 0.7309], ["O", 0.1327, 0.633, 0.9894], ["La", 0.2902, 0.8988, 0.6777], ["O", 0.5802, 0.5949, 0.4352], ["O", 0.2864, 0.792, 0.4541], ["Ta", 0.393, 0.5893, 0.7823], ["Ta", 0.464, 0.7129, 0.8907], ["O", 0.4985, 0.9568, 0.4676], ["O", 0.7083, 0.8219, 0.5573], ["O", 0.1365, 0.041, 0.6812], ["La", 0.2489, 0.2509, 0.8343], ["O", 0.5069, 0.3496, 0.5406], ["O", 0.512, 0.0193, 0.5503], ["O", 0.3277, 0.8322, 0.8825], ["O", 0.9944, 0.2473, 0.9457], ["La", 0.8848, 0.8013, 0.5036], ["Ta", 0.0899, 0.9188, 0.5717], ["Ta", 0.8149, 0.2735, 0.6129], ["O", 0.7995, 0.7243, 0.6473], ["La", 0.4584, 0.2252, 0.6655], ["O", 0.13, 0.1095, 0.9879], ["Ta", 0.2361, 0.9495, 0.9103], ["Ta", 0.1211, 0.1189, 0.4966], ["O", 0.6832, 0.7681, 0.4738], ["O", 0.4536, 0.6731, 0.8286], ["O", 0.0512, 0.7899, 0.7577], ["O", 0.3875, 0.7069, 0.7397], ["O", 0.6883, 0.7418, 0.7623], ["O", 0.7898, 0.4742, 0.9577], ["O", 0.0275, 0.5837, 0.9081]]}, "definitions": "The barrier for holes is the channel's valence edge less the insulator's, and that for electrons is the insulator's conduction edge less the channel's. By our own rule, the glass's valence edge passes over one filled level for every 20 anions, which in oxides usually puts it 0.2 to 0.7 eV under the highest, and with nitrogen can put it further. Its conduction edge passes over up to as many empty levels that are spread over fewer than ten atoms.", "run_times": ["r²SCAN and HSE06 on the channel's crystal in our DFT code (8 atoms): 26 s on 16 vCPUs (Intel Xeon).", "melt, quench and vibrations of the glass with PET-MAD, 6 runs (96 atoms): 793 to 2,011 s each on 4 vCPUs (AMD EPYC, Intel Xeon).", "r²SCAN relaxation of the glass in our DFT code, 6 runs (96 atoms): 142 to 574 s each on 16 vCPUs (AMD EPYC, Intel Xeon).", "levels of the glass in our DFT code, once with HSE06 and twice with dielectric-dependent PBE0, 6 runs (96 atoms): 222 to 411 s each on 16 vCPUs (AMD EPYC, Intel Xeon).", "melt and quench of the insulator on the channel with PET-MAD, 10 runs (213 atoms): 1,100 to 1,289 s each on 16 vCPUs (AMD EPYC).", "r²SCAN relaxation of the stack in our DFT code, 10 runs (213 atoms): 117 to 407 s each on 16 vCPUs (AMD EPYC, Intel Xeon)."]}